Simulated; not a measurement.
{"formula": "ScAu2In", "space_group": "P4/mmm", "property": "relaxed structure and formation energy", "method": {"name": "r²SCAN", "program": "our DFT code", "known_error": "On alloys and other crystals with few anions or none in our tests, it missed measured formation enthalpies by 0.05 eV per atom and volumes by 1.5% on average. Its competing phases and elements may have used any of our builds. Put on one zero, their energies agreed within 0.13 meV per atom in nine of ten, but about one magnetic run in fifty ended in another state."}, "notes": ["A learned potential took the relaxation's first steps, and DFT finished it. No distortion of lower symmetry was looked for, except any that an order of spins or orbitals brings, so the crystal may be unstable against one.", "The values with spin–orbit coupling rest on a further run, with no atom moved. All the others leave it out. In our tests on six compounds, our DFT code and VASP differed by 0.01 eV per atom on average in the coupling's effect on the formation energy.", "The hull is built from a list of measured and predicted phases of these elements, in the same method. Most of those were relaxed by a learned potential and then loosely by DFT, which in a few left the potential's cell as it was.", "In our tests the cohesive energies of 22 transition metals missed by 0.4 eV per atom on average, and a compound carries its elements' errors in proportion.", "The states at the Fermi level are averaged over about 0.1 eV.", "The formation energy is relative to hcp Sc (ferromagnetic in r²SCAN, unlike the real metal; the moments lower that metal by about 40 meV per Sc atom), fcc Au and tetragonal In."], "values": {"formation_energy_eV_per_atom": -0.617, "energy_above_hull_meV_per_atom": 85, "cohesive_energy_eV_per_atom": 3.94, "band_gap_eV": 0.0, "states_at_fermi_level_per_eV_per_atom": 0.38, "unenhanced_sommerfeld_coefficient_mJ_per_K2_per_mol_of_atoms": 0.88, "density_g_per_cm3": 11.64, "volume_Å3_per_atom": 19.74, "magnetic_order": "none", "formation_energy_with_spin_orbit_eV_per_atom": -0.629, "band_gap_with_spin_orbit_eV": 0.0, "states_at_fermi_level_with_spin_orbit_per_eV_per_atom": 0.37, "dimensions_of_bonding": 3, "is_polar": false, "nearest_neighbours_Å": {"Sc–Au": 2.87, "Au–In": 3.03}, "neighbours": {"Sc": "8 Au at 2.87 Å, 2 In at 3.26 Å and 4 Sc at 3.48 Å", "Au": "4 Sc at 2.87 Å, 6 Au (1 at 2.97, 4 at 3.48 and 1 at 3.55 Å) and 4 In at 3.03 Å", "In": "8 Au at 3.03 Å, 2 Sc at 3.26 Å and 4 In at 3.48 Å"}, "lowest_mixture_of_other_formulas": [{"formula": "ScAu2", "space_group": "I4/mmm", "share_of_atoms": 0.5, "formation_energy_eV_per_atom": -0.874, "structure_is_from": "the Materials Project"}, {"formula": "AuIn2", "space_group": "Fm-3m", "share_of_atoms": 0.25, "formation_energy_eV_per_atom": -0.312, "structure_is_from": "the Materials Project"}, {"formula": "ScAuIn", "space_group": "P-62c", "share_of_atoms": 0.25, "formation_energy_eV_per_atom": -0.748, "structure_is_by_analogy": true}], "energy_above_that_mixture_meV_per_atom": 85}, "measured": ["Measured on ScInAu2 (Fm-3m): volume 18.73 Å³/atom (diffraction)."], "structure": {"cell": {"a": 3.481, "c": 6.517}, "sites": [["Sc", "1a", 0, 0, 0], ["Au", "2h", 0.5, 0.5, 0.2279], ["In", "1b", 0, 0, 0.5]], "relaxed_in": "r²SCAN", "before_relaxation": {"source": "a calculated one from the Open Quantum Materials Database", "space_group": "P4/mmm", "cell": {"a": 3.487, "c": 6.627}, "sites": [["Sc", "1a", 0, 0, 0], ["Au", "2h", 0.5, 0.5, 0.2278], ["In", "1b", 0, 0, 0.5]]}}, "notes_on_the_results": {"notes": ["Another structure of this formula, a measured one (COD 1510427) in space group Fm-3m, lies 67 meV per atom below the crystal. That structure has a formation energy of −0.685 eV per atom and 19.1 Å³ per atom, and is listed with 4 atoms in its primitive cell. On its own mesh of k-points, that structure's gap is zero in r²SCAN.", "No lower state came from starting with parallel or opposed spins."]}, "run_times": {"relaxation_and_ground_state": ["The learned potential PET-MAD, first guess at the structure, which DFT may not use (4 atoms): 9 s on 4 vCPUs (Intel Xeon).", "Our DFT code, r²SCAN single point, 12 runs: from 5 s (4 atoms, 128 k-points, spin-polarised) to 23 s (8 atoms, 250 k-points, spin-polarised, light settings) on 4 vCPUs, summing to 2.2 min.", "Our DFT code, r²SCAN relaxation (4 atoms, 486 k-points, 5 steps): 13 s on 4 vCPUs (Intel Xeon).", "Our DFT code, r²SCAN relaxation (4 atoms, 2,700 k-points, 6 steps): 8 s on 16 vCPUs (AMD EPYC).", "Our DFT code, r²SCAN single point with band energies (4 atoms, 512 k-points, bands at 256 k-points): 11 s on 4 vCPUs (Intel Xeon).", "Our DFT code, r²SCAN single point with density of states (4 atoms, 1,728 k-points): 16 s on 4 vCPUs (Intel Xeon).", "Our DFT code, r²SCAN+SOC single point with density of states (4 atoms, 1,728 k-points): 15 s on 16 vCPUs (Intel Xeon).", "Together these used 18 vCPU-minutes."]}}